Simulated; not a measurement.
{"formula": "Cu6AuGa2", "space_group": "Immm", "property": "orbital make-up of the electronic states", "method": {"name": "r²SCAN, with Löwdin's projections of the states", "program": "our DFT code", "known_error": "In our tests on 61 crystals, our DFT code and VASP agreed within 0.05 eV on a centre and 1 point on a share nine times in ten, but another choice of orbitals often changes a share by 10 to 60% of itself, and typically moves a centre by 0.1 eV, or by 0.3 for an early metal's d and 0.7 for a metal's p."}, "notes": ["Our DFT code projects the states on free atoms' orbitals, made orthogonal by Löwdin's method, and our own script averages over energy, so counts and shares are approximate.", "A shell's centre is the mean energy of the middle 80% of its filled states, over all its element's atoms, and its marks are the means around their 10% and 90% points. Its count includes its share of the bonds, so a formally empty shell has one too.", "Energies are from the Fermi level, and states are counted down to −12 eV, or −17 for Ga 4s and Ga 4p. A shell may have gaps between its marks, so its centre is a mean and needn't be a level. Weight in a distant band can pull a mark far out, and the centre too.", "Densities of states are of both spins, and are converged to about 5%, except beside narrow peaks and in dips. Those at the Fermi level are averaged over about 0.1 eV, so beside a steep edge they take in its tail.", "The rest of the states lies in shells that aren't named, such as most elements' outer s, or in no orbital, as between the atoms. Most metals' empty p shells aren't projected on, so their neighbours' counts and shares take in part of that weight.", "These states are calculated without spin–orbit coupling, which would split Au 5d."], "structure": {"cell": {"a": 4.034, "b": 4.986, "c": 12.031}, "sites": [["Cu", "4i", 0, 0, 0.2141], ["Cu", "8l", 0, 0.255, 0.3937], ["Au", "2a", 0, 0, 0], ["Ga", "4j", 0.5, 0, 0.3426]], "relaxed_in": "r²SCAN", "starting_structure": "a calculated one from the Alexandria database"}, "values": {"filled_shells": {"Cu 3d": {"electrons_per_atom": 9.7, "centre_eV": -3.17, "lower_mark_eV": -4.6, "upper_mark_eV": -2.1}, "Au 5d": {"electrons_per_atom": 9.7, "centre_eV": -5.02, "lower_mark_eV": -6.3, "upper_mark_eV": -2.6}, "Ga 4s": {"electrons_per_atom": 1.4, "centre_eV": -6.83, "lower_mark_eV": -9.6, "upper_mark_eV": -1.3}, "Ga 4p": {"electrons_per_atom": 2.7, "centre_eV": -3.74, "lower_mark_eV": -7.3, "upper_mark_eV": -0.5}}, "states_at_the_fermi_level_per_eV_per_atom": 0.29, "mean_states_per_eV_per_atom_in_ranges_from_the_fermi_level": {"−1.5 to 0 eV": 0.34, "−0.3 to 0 eV": 0.32, "0 to 0.3 eV": 0.26, "0 to 1.5 eV": 0.25}, "shares_at_the_fermi_level_percent": {"Ga 4p": 38, "Cu 3d": 23, "Ga 4s": 7, "Au 5d": 3, "the rest": 29}, "states_at_the_fermi_level_per_eV_per_atom_of_its_element": {"Cu 3d": 0.099, "Au 5d": 0.087, "Ga 4s": 0.097, "Ga 4p": 0.49}}, "ground_state": {"method": "r²SCAN", "program": "our DFT code", "energy_above_hull_meV_per_atom": 67, "magnetic_order": "none"}, "notes_on_the_results": {"notes": ["Within 1.5 eV of the Fermi level the density of states, per eV and atom and averaged over about 0.1 eV, is highest (0.38) at −0.90 eV. Within 1.5 eV of the Fermi level it is lowest (0.21) at +0.40 eV."]}, "run_times": {"this_property": ["Our DFT code, r²SCAN single point with density of states (9 atoms, 9×9×9 k-mesh, 17×17×17 k-mesh for the density of states): 73 s on 16 vCPUs (Intel Xeon)."]}}